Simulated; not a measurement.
{"formula": "Nb6CP2", "space_group": "P2_1/c", "property": "relaxed structure and formation energy", "method": {"name": "r²SCAN", "program": "dft", "known_error": "On compounds other than oxides and halides in our tests, it missed measured formation enthalpies by 0.06 eV per atom and volumes by 1.6% on average. Its competing phases and elements may have used any of our builds. Put on one zero, their energies agreed within 0.13 meV per atom in nine of ten, but about one magnetic run in fifty ended in another state."}, "notes": ["A learned potential took the relaxation's first steps, and DFT finished it. No distortion of lower symmetry was looked for, except any that an order of spins or orbitals brings, so the crystal may be unstable against one.", "The hull is built from a list of measured and predicted phases of these elements, in the same method. Most of those were relaxed by a learned potential and then loosely by DFT, which in a few left the potential's cell as it was.", "In our tests the cohesive energies of 22 transition metals missed by 0.4 eV per atom on average, and a compound carries its elements' errors in proportion.", "The states at the Fermi level are averaged over about 0.1 eV.", "A label such as Nb1 counts that element's sites, in the structure's order.", "The formation energy is relative to bcc Nb, graphite and black P (measured enthalpies usually start from red P or else from white P, which lies higher).", "Our list of phases has no other structure of this formula, so none was compared."], "structure": {"cell": {"a": 5.487, "b": 6.336, "c": 9.614, "beta": 124.07}, "sites": [["Nb", "4e", 0.1175, 0.0245, 0.2572], ["Nb", "4e", 0.2087, 0.6895, 0.0562], ["Nb", "4e", 0.3916, 0.1745, 0.0531], ["C", "2a", 0, 0, 0], ["P", "4e", 0.3136, 0.1173, 0.7511]], "relaxed_in": "r²SCAN", "before_relaxation": {"source": "a calculated one from the Alexandria database", "space_group": "P2_1/c", "cell": {"a": 5.521, "b": 6.354, "c": 9.678, "beta": 124.17}, "sites": [["Nb", "4e", 0.1173, 0.0249, 0.2569], ["Nb", "4e", 0.2095, 0.6888, 0.0565], ["Nb", "4e", 0.3921, 0.1757, 0.0541], ["C", "2a", 0, 0, 0], ["P", "4e", 0.3132, 0.1173, 0.7517]]}}, "values": {"formation_energy_eV_per_atom": -0.737, "energy_above_hull_meV_per_atom": 80, "cohesive_energy_eV_per_atom": 6.62, "band_gap_eV": 0.0, "states_at_fermi_level_per_eV_per_atom": 0.52, "unenhanced_sommerfeld_coefficient_mJ_per_K2_per_mol_of_atoms": 1.23, "density_g_per_cm3": 7.57, "volume_Å3_per_atom": 15.38, "magnetic_order": "none", "dimensions_of_bonding": 3, "is_polar": false, "nearest_neighbours_Å": {"Nb–C": 2.18, "Nb–P": 2.48}, "neighbours": {"Nb1": "1 C at 2.18 Å, 2 P at 2.49 and 2.53 Å and 12 Nb at 2.96 to 3.44 Å [1 more P at 3.29 Å]", "Nb2": "1 C at 2.19 Å, 3 P (1 at 2.52, 1 at 2.53 and 1 at 2.77 Å) and 11 Nb at 2.96 to 3.42 Å", "Nb3": "1 C at 2.21 Å, 3 P (1 at 2.48, 1 at 2.54 and 1 at 2.71 Å) and 11 Nb at 2.95 to 3.44 Å", "C": "6 Nb (2 at 2.18, 2 at 2.19 and 2 at 2.21 Å) [CNb₆ octahedron, angles 85 to 95°]", "P": "8 Nb at 2.48 to 2.77 Å"}, "lowest_mixture_of_other_formulas": [{"formula": "Nb2P", "space_group": "Pmma", "share_of_atoms": 0.667, "formation_energy_eV_per_atom": -0.931, "structure_is_from": "the Materials Project"}, {"formula": "Nb2C", "space_group": "Pnma", "share_of_atoms": 0.333, "formation_energy_eV_per_atom": -0.591, "structure_is_from": "the Materials Project"}], "energy_above_that_mixture_meV_per_atom": 80}, "notes_on_the_results": {"notes": ["Through its 1 C and 2 P, Nb1 shares edges with 3 Nb, and corners with 13 Nb (Nb–P/C–Nb 68 to 180°). Through its 1 C and 3 P, Nb2 shares edges with 5 Nb, and corners with 16 Nb (Nb–P/C–Nb 68 to 180°). Through its 1 C and 3 P, Nb3 shares edges with 6 Nb, and corners with 14 Nb (Nb–P/C–Nb 71 to 180°).", "No lower state came from starting with parallel spins."]}, "run_times": {"relaxation_and_ground_state": ["The learned potential PET-MAD, first guess at the structure, which DFT may not use (18 atoms): 14 s on 4 vCPUs (AMD EPYC).", "r²SCAN single point (18 atoms, 36 k-points, spin-polarised): 39 s on 4 vCPUs (Intel Xeon).", "r²SCAN single point, 4 runs (18 atoms): from 11 s (120 k-points, spin-polarised, light settings) to 30 s (336 k-points) on 16 vCPUs (Intel Xeon), summing to 68 s.", "r²SCAN relaxation (18 atoms, 150 k-points, 6 steps): 25 s on 16 vCPUs (Intel Xeon).", "r²SCAN single point with band energies (18 atoms, 144 k-points, bands at 251 k-points): 12 s on 16 vCPUs (AMD EPYC).", "Together these used 32 vCPU-minutes."]}}